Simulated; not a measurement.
{"formula": "ZnV2O2F8", "space_group": "P-1", "property": "Seebeck coefficient against doping and temperature", "of": {"carriers": "electrons"}, "method": {"name": "Boltzmann equation at a constant relaxation time, on HSE06's bands with spin–orbit coupling, as our own script fitted them to its levels and r²SCAN's", "program": "The DFT code and BoltzTraP2 26.3.1", "known_error": "In our only tests with gaps over 1 eV in r²SCAN, on three oxides and TiCoSb, whose gaps reach 2.2 eV, it fell short of all 14 measured coefficients, typically by a third."}, "notes": ["BoltzTraP2 interpolated the bands from 123 k-points that symmetry leaves distinct, and misses further points near the edges by about 3 meV.", "Each mass is that of one parabolic band with as many electrons and the same conductivity or Seebeck coefficient.", "While one sign of carrier conducts, the coefficient depends on how the relaxation time changes with energy, and not on its length. The second set of values has scattering in proportion to the density of states, which in doped crystals missed measurements by more, nearly always falling short, and sometimes had the wrong sign.", "Doping only moves the Fermi level in the static crystal's bands, which is crude at 10²¹ per cm³. Phonon drag and polarons are left out, and whether the crystal can be so doped or so heated isn't calculated.", "The remaining notes are on the crystal's structure and ground state.", "In our tests on thirteen oxides of pentavalent V, the gap in r²SCAN was from 13% narrower than the measured one to 30% wider, and more often wider."], "caution": "Some of these results are doubtful; see the notes after them.", "structure": {"cell": {"a": 5.179, "b": 5.351, "c": 6.692, "alpha": 78.01, "beta": 80.04, "gamma": 74.88}, "sites": [["Zn", "1a", 0, 0, 0], ["V", "2i", 0.3657, 0.3536, 0.2285], ["O", "2i", 0.3658, 0.301, 0.4651], ["F", "2i", 0.1, 0.6567, 0.1935], ["F", "2i", 0.1221, 0.1752, 0.195], ["F", "2i", 0.3702, 0.9283, 0.8461], ["F", "2i", 0.3895, 0.4503, 0.8652]], "relaxed_in": "r²SCAN+rVV10", "starting_structure": "a guess, made by putting other elements into another crystal's structure, and relaxing or resizing it with learned potentials"}, "values": {"net_doping_per_cm3": [1e+18, 1e+19, 1e+20, 1e+21], "seebeck_coefficient_microvolt_per_K": {"300 K": [-822, -624, -426, -229], "600 K": [-858, -659, -460, -260], "900 K": [-864, -666, -467, -266]}, "seebeck_coefficient_with_scattering_by_density_of_states_microvolt_per_K": {"300 K": [-793, -594, -396, -200], "600 K": [-845, -647, -448, -249], "900 K": [-860, -662, -463, -263]}, "seebeck_coefficient_by_axis_microvolt_per_K": {"best conducting": {"300 K": [-821, -622, -424, -226], "600 K": [-853, -654, -456, -255], "900 K": [-860, -662, -463, -262]}, "second": {"300 K": [-833, -634, -436, -244], "600 K": [-879, -680, -482, -282], "900 K": [-881, -683, -484, -283]}, "third": {"300 K": [-773, -575, -377, -184], "600 K": [-829, -631, -432, -233], "900 K": [-845, -647, -448, -247]}}, "conductivity_over_relaxation_time_1e18_per_ohm_m_s": {"300 K": [0.0016, 0.016, 0.16, 1.5], "600 K": [0.0011, 0.011, 0.11, 1.0], "900 K": [0.00076, 0.0076, 0.076, 0.73]}, "conductivity_over_relaxation_time_by_axis_1e18_per_ohm_m_s": {"best conducting": {"300 K": [0.0041, 0.041, 0.41, 3.9], "600 K": [0.0026, 0.026, 0.26, 2.5], "900 K": [0.0018, 0.018, 0.18, 1.8]}, "second": {"300 K": [0.00076, 0.0076, 0.076, 0.72], "600 K": [0.00057, 0.0057, 0.057, 0.56], "900 K": [0.00045, 0.0045, 0.045, 0.44]}, "third": {"300 K": [6.5e-06, 6.5e-05, 0.00064, 0.0054], "600 K": [3.1e-06, 3.1e-05, 0.00031, 0.0028], "900 K": [2e-06, 2e-05, 0.0002, 0.0019]}}, "fermi_level_above_the_conduction_band_bottom_eV": {"300 K": [-0.2, -0.14, -0.08, -0.02], "600 K": [-0.44, -0.32, -0.2, -0.08], "900 K": [-0.7, -0.52, -0.34, -0.15]}, "conductivity_mass_in_electron_masses": {"300 K": [17, 17, 17, 18], "600 K": [27, 27, 27, 28], "900 K": [37, 37, 37, 38]}, "seebeck_mass_in_electron_masses": {"300 K": [13, 13, 13, 12], "600 K": [8.4, 8.4, 8.3, 8.0], "900 K": [5.9, 5.9, 5.9, 5.6]}, "highest_power_factor_over_relaxation_time_1e10_W_per_m_K2_s": {"300 K": 8.1, "600 K": 6.9, "900 K": 5.2}, "doping_at_that_power_factor_per_cm3": {"300 K": 1e+21, "600 K": 1e+21, "900 K": 1e+21}, "seebeck_coefficient_at_that_power_factor_microvolt_per_K": {"300 K": -229, "600 K": -260, "900 K": -266}, "gap_of_these_bands_eV": 5.33}, "ground_state": {"method": "r²SCAN+rVV10", "program": "dft", "energy_above_hull_meV_per_atom": 0, "magnetic_order": "none"}, "notes_on_the_results": {"notes": ["The electrons are so heavy that they may hop rather than move in bands, which the calculation assumes.", "The bands are r²SCAN's, corrected by a fit to HSE06's own levels at 74 k-points. Near the edges the fit misses a point that is left out of it by about 23 meV, on average.", "The bands have a gap of 5.33 eV, against a gap of 3.55 eV in r²SCAN with spin–orbit coupling.", "Within 0.3 eV of their bottom, the conduction bands have minima at the zone-boundary point k = (0, 0, 0.5) (one valley) and at the zone-boundary point k = (0, 0, 0.5) (one valley, 0.07 eV higher). Here k is in the reciprocal axes of the conventional cell. Near the valence band's top the fit misses one of HSE06's own levels by 85 meV. Valleys with a barrier of under 15 meV between them count as one.", "The values without an axis are for grains of all orientations side by side. In so low a symmetry the axes are the conductivity's principal ones, which are found anew at each doping and temperature. It can conduct under 5% as well along the third as it does at best, so the coefficient there is of little use.", "The highest power factor is sought among the dopings of 10¹⁷ to 10²¹ per cm³ that give the coefficient the carriers' own sign, and leave the Fermi level within 0.5 eV of the gap. At 300, 600 and 900 K it is still rising at one of those limits.", "The remaining notes are on the crystal's structure and ground state.", "The crystal's relaxation moved far from the starting structure."]}, "run_times": {"this_property": ["r²SCAN single point (13 atoms, 60 k-points): 8 s on 4 vCPUs (AMD EPYC).", "r²SCAN single point (13 atoms, 245 k-points): 11 s on 16 vCPUs (AMD EPYC).", "r²SCAN single point with band energies (13 atoms, 60 k-points, bands at 195 k-points): 9 s on 16 vCPUs (AMD EPYC).", "r²SCAN single point with band energies (13 atoms, 60 k-points, bands at 51 k-points): 20 s on 4 vCPUs (AMD EPYC).", "r²SCAN+SOC single point with band energies, 4 runs (13 atoms, 60 k-points): from 12 s (bands at 14 k-points) to 27 s (bands at 123 k-points) on 16 vCPUs (AMD EPYC), summing to 69 s.", "Gaussian-process model of a hybrid's correction to the bands, 5 runs: 1 to 3 s each on 4 vCPUs (AMD EPYC), summing to 10 s.", "HSE06+SOC single point with band energies, 4 runs (13 atoms, 24 k-points, light settings): from 66 s to 88 s (both of those: bands at 14 k-points) on 16 vCPUs (AMD EPYC), summing to 5.2 min.", "BoltzTraP2, band interpolation and Boltzmann transport (13 atoms, 15 bands, 123 irreducible k-points): 5 s on 4 vCPUs (AMD EPYC).", "BoltzTraP2, band interpolation and search for valleys (13 atoms, 15 bands, 123 irreducible k-points): 2 s on 4 vCPUs (AMD EPYC).", "Together these used 1.8 vCPU-hours."]}}